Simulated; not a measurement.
{"about": "The threshold displacement energy is the least kinetic energy that one atom of a crystal has to be given for a defect to be left behind. It decides which ions and electrons damage the crystal in plasma etching, ion implantation and electron microscopy, and it depends strongly on the direction of the kick.", "case": "N, bonded to 4 Al, in AlN (wurtzite structure), kicked in one direction (about 3° off [1 1 −2 0], 38° from pointing at a bonded neighbour)", "series": ["Displacing N, bonded to 4 Al, in AlN (wurtzite structure), as the kick's direction (indexed in hexagonal axes) changes", "Displacing an atom X, bonded to 4 A, in crystals AX of the wurtzite structure, with the kick's direction fixed (about 3° off [1 1 −2 0], 38° from pointing at a bonded neighbour), as the crystal changes"], "method": "Born–Oppenheimer molecular dynamics in r²SCAN, in VASP (plane waves to 400 eV, the PAW files Al_GW, N_GW_new, the Γ point alone, no spin, and Gaussian smearing of 0.1 eV), in a cell of 192 atoms at the lattice constants of r²SCAN. One atom of the relaxed crystal is given the kick, and our own velocity Verlet integrator moves the atoms on VASP's forces. Friction on the half of the atoms that lie farthest from the kick stands in for the rest of the crystal. A trajectory ends once every atom is back on a site of its own element, though not necessarily its first one, or once the damage has stopped changing. What is left is then relaxed, and counts as damage if an atom is still out of place and the cell lies over 0.5 eV above the perfect one. The kick is raised in strides of 20%, or more while no atom gets far, and the first stride that leaves damage is halved. Where an atom first went over 1.8 bonds and came back, at under two thirds of the threshold, the kicks 9.5% on either side are tried too.", "limits": "The nuclei are classical and start at rest, with no thermal or zero-point motion, which would blur the threshold. The electrons stay in their lowest state without spin, so excited states and doping play no part. The cell as a whole is neutral, though a vacancy and an interstitial in it can take opposite charges. Damage counts as lasting if it's still there at the end, however small the barrier to its healing, so much of it may not survive at room temperature. A stronger kick doesn't always leave more damage, and a narrow window of damage can be missed between the kicks that were tried, or below them.", "tests_of_the_method": "The cell's size, the friction and the rules for ending a trajectory were tested without DFT, on 180 thresholds in eight classical models of Si, diamond, SiC, GaN, CdTe, quartz and MgO, against longer runs in cells of about 4,000 atoms with no friction, and with the damage relaxed in both. Of the thresholds for any damage, 60% were the same and 86% within 20%, but 8% differed by over a factor of 1.5, and those for a vacancy and an interstitial did about as well. In the same models a search in steps of 9.5% found a lower window of damage in a tenth of the cases, a median 30% lower. The PAW files' errors at short range are from two free atoms' energy in r²SCAN, in VASP at 400 eV, less that with all electrons, in PySCF. Of 24 relaxed vacancy–interstitial pairs that were drawn at random (in Al2O3, AlN, GaAs, Ge, MgO, Si3N4, SiC, SiGe, SiO2), and run for 0.5 ps at about 250 K, 24 lasted. ", "lab_check": "In tetrahedral semiconductors this method passed its check against measurements. It sets r²SCAN's least threshold for a vacancy and an interstitial, over 10 to 16 directions, against one study's least threshold for each atom, as measured by irradiation with electrons: Si in Si, 10.4 against 12.9 eV (−19%, Loferski and Rappaport, Phys. Rev. 111, 432 (1958)); Ge in Ge, 9.52 against 14.5 eV (−34%, Loferski and Rappaport, Phys. Rev. 111, 432 (1958)); C in diamond, 31.1 against 35 eV (−11%, Phys. Rev. B 14, 3690 (1976)); C in SiC (3C), 18 against 21 eV (−14%, Limoge, C. R. Physique 9, 370 (2008)); As in GaAs, 10.4 against 10 eV (+4%, Barry et al., IEEE Trans. Nucl. Sci. 37, 1726 (1990)); P in InP, 10.4 against 8 eV (+30%, Massarani and Bourgoin, Phys. Rev. B 34, 2470 (1986)); Ga in GaN, 23.7 against 19 eV (+25%, IEEE Trans. Nucl. Sci. (2002)). The median error is 19%, against a pass mark of 25%. Of the 13 pairs whose measured values differ by a factor of 1.5 or more, 11 are in the right order, against a mark of 80%, and the error in their log ratios is 32% of those ratios' size, against a mark of 50%. Our rule for an empty site was changed after InP's first results had been seen. That is 7 of the 14 atoms that were planned, and the rest were left out for their cost and their little use in chips. Indium in InP wasn't among them, as its two measurements disagree (3 to 4 eV, and 6.7), but our 10.4 eV is at least 55% over both, and with 6.7 the pairs' order would just miss its mark. Our damage may be among any element and has to last only a picosecond or less, whereas a measurement is put down to one element, and sees only defects that last far longer.", "crystal_in_r²SCAN": {"name": "AlN (wurtzite structure)", "axes_in_which_directions_are_indexed_Å": {"a": [3.103, 0.0, 0.0], "b": [-1.552, 2.687, 0.0], "c": [0.0, 0.0, 4.976]}, "volume_per_atom_Å³": 10.37, "masses_Da": {"Al": 26.98, "N": 14.01}, "shortest_distance_between_the_supercell's_images_Å": 13.6, "the_struck_atom's_bonds_Å": {"Al": [1.89, 1.89, 1.89, 1.9]}, "the_struck_atom's_Bader_charge": -2.4, "mean_Bader_charges": {"Al": 2.4, "N": -2.4}}, "direction": {"name": "about 3° off [1 1 −2 0], 38° from pointing at a bonded neighbour", "unit_vector": [0.539, 0.842, -0.024], "atoms_near_its_line": [{"element": "Al", "ahead_Å": 1.49, "aside_Å": 1.15}, {"element": "N", "ahead_Å": 3.1, "aside_Å": 0.16}, {"element": "Al", "ahead_Å": 3.14, "aside_Å": 1.83}, {"element": "Al", "ahead_Å": 3.17, "aside_Å": 1.78}, {"element": "Al", "ahead_Å": 4.59, "aside_Å": 1.31}]}, "threshold_displacement_energy_in_r²SCAN": {"for_any_lasting_damage": {"eV": 19.7, "between_eV": [18.8, 20.6]}, "for_a_vacancy_and_an_interstitial": {"eV": 19.7, "between_eV": [18.8, 20.6]}, "about": "Each is the middle of the two kicks that it lies between. The second needs an empty site: one that is left over when as many sites as possible are each given an atom of their own, within 0.8 of their shortest bond, or 0.65 for an atom of another element that has a nearer site. The second is usually sought up to three times the first, or 153 eV. The first also counts switched bonds and swapped atoms, if they cost over 0.5 eV. Either counts damage among any of the crystal's elements, and not only the struck one."}, "kicks_tried_in_r²SCAN": [{"kick_eV": 11.9, "outcome": "no damage: the crystal healed", "farthest_move_of_the_struck_atom_Å": 1.51, "most_kinetic_energy_of_another_atom_eV": 1.9, "fs": 76, "steps": 37, "drift_in_energy_as_percent_of_the_kick": 1.7}, {"kick_eV": 14.3, "outcome": "no damage: the crystal healed", "farthest_move_of_the_struck_atom_Å": 1.73, "most_kinetic_energy_of_another_atom_eV": 2.1, "fs": 70, "steps": 35, "drift_in_energy_as_percent_of_the_kick": 1.1}, {"kick_eV": 17.2, "outcome": "no damage: the crystal healed", "farthest_move_of_the_struck_atom_Å": 2.29, "most_kinetic_energy_of_another_atom_eV": 2.4, "fs": 86, "steps": 47, "drift_in_energy_as_percent_of_the_kick": 0.7}, {"kick_eV": 18.8, "outcome": "no damage: the crystal healed as it was relaxed", "farthest_move_of_the_struck_atom_Å": 2.85, "most_kinetic_energy_of_another_atom_eV": 2.6, "fs": 210, "steps": 88, "drift_in_energy_as_percent_of_the_kick": 1.3}, {"kick_eV": 20.6, "outcome": "damage (empty sites: 1 N; atoms between sites or sharing one: 2 N)", "farthest_move_of_the_struck_atom_Å": 3.73, "most_kinetic_energy_of_another_atom_eV": 2.7, "stored_energy_eV": 9.28, "fs": 303, "steps": 110, "drift_in_energy_as_percent_of_the_kick": 1.6}], "course_of_the_weakest_damaging_kick_in_r²SCAN": {"kick_eV": 20.6, "columns": ["fs", "the struck atom's distance from its site, Å", "its kinetic energy, eV", "the cell's potential energy, eV"], "rows": [[2.7, 0.45, 18.28, 2.31], [3.41, 0.56, 16.91, 3.65], [5.75, 0.88, 12.08, 7.83], [8.47, 1.19, 10.33, 7.77], [12.34, 1.58, 8.34, 9.15], [18.09, 2.1, 5.64, 12.24], [26.7, 2.75, 2.69, 15.13], [40.75, 3.32, 1.05, 16.22], [58.26, 3.65, 0.57, 16.93], [88.86, 3.5, 0.13, 16.32], [129.65, 3.23, 0.02, 14.19], [194.29, 3.5, 0.35, 14.18], [292.53, 3.67, 0.05, 13.01]], "highest_potential_energy": {"eV": 17.0, "as_percent_of_the_kick": 83, "fs": 61.1, "the_struck_atom's_distance_from_its_site_Å": 3.69}, "most_kinetic_energy_of_another_atom": {"element": "Al", "eV": 2.7, "fs": 10.4}, "closest_approaches_Å": {"Al–Al": 2.52, "Al–N": 1.39, "N–N": 1.28}, "error_of_the_PAW_files_for_two_free_atoms_that_close_as_percent_of_the_kick": {"Al–N": 0.2, "N–N": 0.2}}, "what_it_leaves_in_r²SCAN": {"kick_eV": 20.6, "the_struck_atom_ends": "sharing a site of N with an atom of N, 3.6 Å from its start", "empty_sites": [{"element": "N", "from_the_struck_atom's_site_Å": 0.0}], "atoms_out_of_place": 2, "those_atoms": [{"atom": "the struck N (number 2)", "moved_Å": 3.58, "nearest_site": "N", "from_that_site_Å": 0.56, "from_the_nearest_empty_site_or_its_periodic_image_Å": 3.58, "shares_that_site_with_number": 22, "neighbours_Å": [["N", 1.49], ["Al", 1.82], ["Al", 1.82], ["Al", 1.92]]}, {"atom": "another N (number 22)", "moved_Å": 0.99, "nearest_site": "N", "from_that_site_Å": 0.99, "from_the_nearest_empty_site_or_its_periodic_image_Å": 2.65, "shares_that_site_with_number": 2, "neighbours_Å": [["N", 1.49], ["Al", 1.73], ["Al", 1.88], ["Al", 2.06]]}], "atoms_that_took_a_like_atom's_site": 0, "stored_energy_eV": 9.28, "stored_as_percent_of_the_kick": 45}, "energies_by_method": {"about": "Single points in VASP, without spin, on the r²SCAN structures from the kick of 20.6 eV, each less the perfect cell's energy in the same method. They show how far the methods agree on the energies behind the threshold, and aren't thresholds themselves.", "potential_energy_of_its_highest_frame": {"r²SCAN": {"eV": 17.0}, "PBEsol": {"eV": 15.58, "percent_over_r²SCAN": -8.3}, "RPBE": {"eV": 16.15, "percent_over_r²SCAN": -5.0}, "HSE06": {"eV": 16.61, "percent_over_r²SCAN": -2.3}, "with_other_settings": {"r²SCAN on four k-points": {"eV": 17.01, "percent_over_r²SCAN": 0.1}, "r²SCAN at 900 eV, with the PAW files Al_GW, N_h_GW": {"eV": 17.02, "percent_over_r²SCAN": 0.2}}, "the_methods_agree_on_its_sign": true}, "energy_stored_in_the_relaxed_damage": {"r²SCAN": {"eV": 9.28}, "PBEsol": {"eV": 8.49, "percent_over_r²SCAN": -8.5}, "RPBE": {"eV": 8.81, "percent_over_r²SCAN": -5.1}, "HSE06": {"eV": 9.02, "percent_over_r²SCAN": -2.9}, "with_other_settings": {"r²SCAN on four k-points": {"eV": 9.3, "percent_over_r²SCAN": 0.2}, "r²SCAN at 900 eV, with the PAW files Al_GW, N_h_GW": {"eV": 9.3, "percent_over_r²SCAN": 0.2}}, "the_methods_agree_on_its_sign": true}, "spin": "In r²SCAN, a start from parallel moments on the atoms around the damage finds no lower state with spin."}, "projectiles_from_r²SCAN's_threshold_for_any_damage": {"about": "The least energy with which each could hand a free atom of this element 19.7 eV, in one head-on collision. These aren't a real ion's thresholds: it loses energy on its way in and pushes on several atoms at once, but in a compound can hand on more by way of another element's atom.", "ions_eV": {"H": 78.6, "He": 28.5, "B": 20.0, "F": 20.2, "Ar": 25.6, "As": 37.1, "Xe": 56.5}, "electron_keV": 113.0}, "further_tests": ["In one r²SCAN trajectory at about 260 K, the relaxed damage from the kick of 20.6 eV was still there after 0.5 ps."], "structures": {"about": "Lengths are in Å, positions are Cartesian, and atoms are counted from 0.", "primitive_cell": {"symbols": ["Al", "Al", "N", "N"], "cell": [[3.1032, 0.0, 0.0], [-1.5516, 2.6875, 0.0], [0.0, 0.0, 4.9755]], "positions": [[0.0, 1.7916, 4.9638], [1.5516, 0.8958, 2.4761], [0.0, 1.7916, 1.8864], [1.5516, 0.8958, 4.3742]]}, "struck_atom_of_the_primitive_cell": 2, "supercell_in_primitive_vectors": [[3, 3, -2], [-3, -3, -2], [1, 5, 0]], "struck_atom_of_the_supercell": {"number": 2, "starts_at": [-3.103, -3.583, -8.065]}, "supercell_after_the_kick_of_20.6_eV": {"symbols": ["Al", "Al", "N", "N", "Al", "Al", "N", "N", "Al", "Al", "N", "N", "Al", "Al", "N", "N", "Al", "Al", "N", "N", "Al", "Al", "N", "N", "Al", "Al", "N", "N", "Al", "Al", "N", "N", "Al", "Al", "N", "N", "Al", "Al", "N", "N", "Al", "Al", "N", "N", "Al", "Al", "N", "N", "Al", "Al", "N", "N", "Al", "Al", "N", "N", "Al", "Al", "N", "N", "Al", "Al", "N", "N", "Al", "Al", "N", "N", "Al", "Al", "N", "N", "Al", "Al", "N", "N", "Al", "Al", "N", "N", "Al", "Al", "N", "N", "Al", "Al", "N", "N", "Al", "Al", "N", "N", "Al", "Al", "N", "N", "Al", "Al", "N", "N", "Al", "Al", "N", "N", "Al", "Al", "N", "N", "Al", "Al", "N", "N", "Al", "Al", "N", "N", "Al", "Al", "N", "N", "Al", "Al", "N", "N", "Al", "Al", "N", "N", "Al", "Al", "N", "N", "Al", "Al", "N", "N", "Al", "Al", "N", "N", "Al", "Al", "N", "N", "Al", "Al", "N", "N", "Al", "Al", "N", "N", "Al", "Al", "N", "N", "Al", "Al", "N", "N", "Al", "Al", "N", "N", "Al", "Al", "N", "N", "Al", "Al", "N", "N", "Al", "Al", "N", "N", "Al", "Al", "N", "N", "Al", "Al", "N", "N", "Al", "Al", "N", "N", "Al", "Al", "N", "N"], "cell": [[4.6548, 8.0624, -9.9511], [-4.6548, -8.0624, -9.9511], [-4.6548, 13.4373, 0.0]], "positions": [[-3.15, -3.66, -4.91], [-1.51, -4.43, -7.45], [-1.16, -0.59, -8.32], [-1.57, -4.46, -5.57], [-4.74, -0.89, -4.91], [-3.44, -1.99, -7.28], [-4.73, -0.92, -8.06], [-3.31, -1.92, -5.4], [-6.21, 1.79, -4.99], [-4.65, 0.88, -7.46], [-6.2, 1.78, -8.06], [-4.66, 0.88, -5.57], [-7.75, 4.48, -5.01], [-6.2, 3.58, -7.48], [-7.75, 4.49, -8.08], [-6.2, 3.58, -5.59], [-1.49, -0.85, -10.09], [0.02, -1.8, -12.49], [-1.55, -0.89, -13.04], [0.04, -1.8, -10.62], [-1.6, -0.98, -5.27], [0.04, -1.78, -7.43], [-1.8, -1.42, -7.27], [0.11, -1.82, -5.52], [-1.55, -0.9, -0.04], [-0.02, -1.78, -2.56], [-1.57, -0.91, -3.19], [0.0, -1.79, -0.63], [-3.09, 1.79, -9.97], [-1.55, 0.92, -12.49], [-3.11, 1.8, -13.05], [-1.54, 0.95, -10.62], [-3.1, 1.78, -4.99], [-1.5, 1.01, -7.5], [-3.11, 1.8, -8.07], [-1.55, 0.92, -5.61], [-3.1, 1.79, -0.02], [-1.56, 0.86, -2.55], [-3.11, 1.79, -3.1], [-1.55, 0.89, -0.63], [-4.66, 4.48, -4.99], [-3.11, 3.59, -7.47], [-4.66, 4.5, -8.06], [-3.11, 3.58, -5.58], [-4.65, 4.48, -0.01], [-3.1, 3.57, -2.51], [-4.65, 4.48, -3.09], [-3.1, 3.58, -0.61], [-6.21, 7.16, -4.99], [-4.66, 6.29, -7.47], [-6.22, 7.21, -8.06], [-4.66, 6.27, -5.58], [0.01, 1.81, -9.96], [1.55, 0.89, -12.45], [0.01, 1.79, -13.06], [1.55, 0.89, -10.55], [0.0, 1.78, -4.99], [1.55, 0.89, -7.48], [0.06, 1.89, -8.07], [1.55, 0.9, -5.57], [-0.01, 1.78, -0.04], [1.55, 0.9, -2.5], [0.0, 1.79, -3.09], [1.56, 0.91, -0.6], [-0.01, 1.76, 4.96], [1.56, 0.9, 2.46], [0.0, 1.78, 1.87], [1.55, 0.9, 4.36], [-1.55, 4.48, -9.95], [-0.01, 3.57, -12.43], [-1.55, 4.48, -13.03], [0.0, 3.6, -10.55], [-1.55, 4.47, -4.99], [0.02, 3.63, -7.47], [-1.56, 4.49, -8.05], [0.01, 3.59, -5.57], [-1.56, 4.48, -0.02], [-0.01, 3.57, -2.52], [-1.55, 4.48, -3.09], [0.0, 3.59, -0.6], [-3.11, 7.17, -9.95], [-1.57, 6.27, -12.42], [-3.12, 7.17, -13.03], [-1.56, 6.27, -10.54], [-3.1, 7.16, -4.98], [-1.55, 6.28, -7.47], [-3.11, 7.17, -8.06], [-1.55, 6.27, -5.57], [-3.11, 7.17, -0.02], [-1.55, 6.27, -2.5], [-3.1, 7.16, -3.09], [-1.55, 6.27, -0.6], [-4.63, 9.87, -9.98], [-3.1, 8.96, -12.45], [-4.65, 9.85, -13.06], [-3.1, 8.96, -10.56], [-4.63, 9.86, -4.97], [-3.09, 8.96, -7.47], [-4.63, 9.86, -8.09], [-3.1, 8.95, -5.58], [-4.65, 9.86, -0.02], [-3.1, 8.96, -2.49], [-4.66, 9.84, -3.08], [-3.1, 8.96, -0.6], [1.56, 4.49, -9.97], [3.11, 3.57, -12.43], [1.55, 4.44, -12.99], [3.11, 3.58, -10.54], [1.55, 4.48, -4.99], [3.1, 3.59, -7.49], [1.57, 4.51, -8.07], [3.1, 3.59, -5.58], [1.54, 4.48, -0.11], [3.11, 3.59, -2.51], [1.55, 4.48, -3.07], [3.1, 3.6, -0.59], [0.0, 7.17, -9.98], [1.55, 6.27, -12.5], [-0.04, 7.18, -12.99], [1.55, 6.28, -10.58], [0.0, 7.16, -4.99], [1.56, 6.29, -7.48], [0.0, 7.17, -8.07], [1.55, 6.27, -5.58], [0.0, 7.17, 0.0], [1.55, 6.28, -2.51], [0.0, 7.16, -3.08], [1.57, 6.28, -0.57], [-1.55, 9.86, -9.96], [-0.01, 8.97, -12.44], [-1.56, 9.86, -13.04], [0.0, 8.97, -10.55], [-1.55, 9.85, -4.98], [0.0, 8.95, -7.48], [-1.54, 9.85, -8.06], [0.0, 8.95, -5.58], [-1.55, 9.85, -0.01], [0.0, 8.96, -2.5], [-1.55, 9.85, -3.08], [0.01, 8.95, -0.6], [-3.1, 12.54, -9.95], [-1.55, 11.65, -12.45], [-3.09, 12.55, -13.07], [-1.54, 11.65, -10.56], [-3.07, 12.55, -4.96], [-1.52, 11.64, -7.46], [-3.03, 12.54, -8.05], [-1.52, 11.64, -5.56], [-3.11, 12.54, -0.03], [-1.55, 11.64, -2.49], [-3.09, 12.55, -3.07], [-1.55, 11.64, -0.59], [3.1, 7.16, -4.99], [4.66, 6.28, -7.49], [3.11, 7.17, -8.08], [4.66, 6.28, -5.58], [1.54, 9.85, -4.99], [3.1, 8.95, -7.48], [1.56, 9.85, -8.07], [3.1, 8.95, -5.58], [0.01, 12.54, -4.98], [1.54, 11.64, -7.47], [0.02, 12.54, -8.07], [1.55, 11.64, -5.58], [0.0, 12.55, -0.01], [1.55, 11.65, -2.49], [0.0, 12.55, -3.08], [1.55, 11.65, -0.6], [-1.55, 15.23, -9.95], [0.0, 14.33, -12.45], [-1.55, 15.22, -13.04], [0.0, 14.33, -10.56], [-1.56, 15.23, -4.99], [-0.02, 14.33, -7.47], [-1.55, 15.24, -8.06], [-0.02, 14.33, -5.57], [-1.55, 15.24, -0.01], [-0.01, 14.34, -2.49], [-1.56, 15.24, -3.08], [-0.01, 14.34, -0.59], [3.09, 12.54, -4.98], [4.61, 11.6, -7.47], [3.1, 12.54, -8.06], [4.63, 11.6, -5.58], [1.52, 15.23, -4.98], [3.02, 14.34, -7.46], [1.52, 15.24, -8.07], [3.05, 14.33, -5.57], [0.0, 17.92, -5.0], [1.55, 17.03, -7.48], [0.01, 17.93, -8.07], [1.55, 17.02, -5.58]]}}, "run_times": ["r²SCAN relaxation of the crystal's own cell in VASP (4 atoms): 152 s on 16 vCPUs (AMD EPYC).", "r²SCAN relaxation in VASP (192 atoms): 299 s on 32 vCPUs (Intel Xeon).", "a leg of a r²SCAN trajectory in VASP, 8 runs (192 atoms): 216 to 3,700 s each on 32 vCPUs (AMD EPYC, Intel Xeon).", "r²SCAN relaxation after a trajectory, in VASP, 2 runs (192 atoms): 689 to 838 s each on 32 vCPUs (AMD EPYC).", "single points in VASP (r²SCAN, PBEsol, RPBE), 3 runs (192 atoms): 176 to 213 s each on 32 vCPUs (AMD EPYC).", "single point in VASP (r²SCAN), 7 runs (192 atoms): 194 to 451 s each on 32 vCPUs (AMD EPYC, Intel Xeon).", "single points in VASP (r²SCAN, HSE06), 3 runs (192 atoms): 705 to 835 s each on 32 vCPUs (AMD EPYC, Intel Xeon).", "r²SCAN single point in VASP, with Bader's charges by critic2 (192 atoms): 220 s on 32 vCPUs (AMD EPYC)."]}